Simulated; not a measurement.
{"formula": "BiAlCrO6", "space_group": "P4_2nm", "property": "phonon spectrum", "method": {"name": "harmonic phonons by finite displacements in r²SCAN", "program": "The DFT code for the forces and phonopy 4.13 for the interpolation, with our own scripts for the force constants and sums", "known_error": "In our tests of r²SCAN on magnetic insulators, mostly with a U, the highest optical frequency at Γ, without any longitudinal shift, was typically 1% from the measured one and at worst 35% (17 crystals), and the entropy, which lacks the spins' part, up to 22% too low (4)."}, "notes": ["The force constants are from frozen waves at 6 distinct wavevectors, on a superlattice that is at least 9 Å across.", "The LO–TO splitting is from Born charges and ε∞ found by perturbation theory with PBEsol+U, on the crystal as relaxed in PBEsol+U, with a U of 2.8 eV on Cr, so the longitudinal modes and the highest frequency are less sure than the rest.", "On a superlattice under 10 Å across the displacements may be off by 5% or more, since it has few of the long waves on which they rest.", "The sums over the modes are given whether or not the crystal survives to each temperature, and leave out anharmonicity, thermal expansion and the spins' part.", "An instability between the calculated wavevectors could be missed, as could a weak one to a uniform strain.", "The Debye temperature is that of a Debye spectrum with the same mean frequency, and can lie far from the usual one, which rests on the sound waves.", "The dispersion's lines are in the reciprocal axes of the conventional cell, and run from Γ up to the wave that doubles the primitive cell. A point with * is interpolated, which is least sure for the lowest branches, and can make a real mode imaginary. At ζ = 0 the longitudinal modes have their shift for that direction. On a superlattice under 10 Å across, a low mode with * can be off by half or more, as one was in our test of HfVGe.", "The vibrations are calculated without spin–orbit coupling, which can shift them with such heavy atoms.", "The remaining notes are on the crystal's structure and ground state.", "r²SCAN can choose the wrong magnetic order, or give one to a crystal that really has none."], "caution": "The crystal's structure or ground state is in some doubt; see the notes after the results.", "values": {"has_imaginary_modes": false, "highest_frequency_cm-1": 760, "optical_frequencies_at_gamma_cm-1": [77, 77, 140, 150, 185, 185, 197, 197, 237, 251, 268, 268, 280, 280, 281, 294, 324, 324, 345, 345, 345, 346, 390, 390, 392, 392, 401, 405, 425, 453, 453, 475, 486, 486, 528, 533, 533, 543, 557, 557, 573, 583, 584, 605, 605, 630, 646, 682, 702, 730, 752], "frequencies_at_zone_boundary_cm-1": {"Z": [43, 43, 66, 66, 128, 128, 157, 157, 174, 174, 224, 224, 260, 260, 265, 265, 287, 287, 311, 311, 325, 325, 338, 338, 380, 380, 395, 395, 416, 416, 422, 422, 442, 442, 482, 482, 534, 534, 535, 535, 556, 556, 578, 578, 602, 602, 606, 606, 661, 661, 691, 691, 745, 745], "A": [72, 72, 100, 100, 144, 156, 167, 167, 222, 222, 246, 251, 261, 261, 270, 270, 286, 287, 287, 287, 301, 309, 327, 332, 361, 361, 414, 414, 417, 417, 430, 430, 458, 467, 467, 470, 500, 503, 503, 514, 530, 533, 558, 558, 574, 574, 618, 618, 676, 683, 692, 696, 754, 760], "M": [74, 74, 98, 98, 128, 128, 187, 187, 223, 223, 248, 248, 251, 251, 253, 253, 293, 293, 305, 305, 310, 310, 329, 329, 367, 367, 414, 414, 421, 421, 426, 426, 448, 448, 462, 462, 509, 509, 515, 515, 529, 529, 555, 555, 575, 575, 618, 618, 683, 683, 691, 691, 756, 756], "X": [97, 97, 113, 113, 148, 148, 183, 183, 220, 220, 231, 231, 243, 243, 273, 273, 289, 289, 308, 308, 334, 334, 342, 342, 364, 364, 389, 389, 396, 396, 427, 427, 466, 466, 483, 483, 498, 498, 523, 523, 546, 546, 569, 569, 602, 602, 619, 619, 682, 682, 689, 689, 750, 750], "R": [107, 107, 117, 117, 151, 151, 186, 186, 210, 210, 234, 234, 261, 261, 278, 278, 286, 286, 296, 296, 314, 314, 341, 341, 363, 363, 369, 369, 426, 426, 446, 446, 468, 468, 478, 478, 487, 487, 522, 522, 546, 546, 577, 577, 606, 606, 610, 610, 666, 666, 710, 710, 744, 744]}, "dispersion_cm-1": {"(ζ, 0, 0)": {"ζ = 0": [0, 0, 0, 77, 80, 140, 150, 185, 195, 197, 208, 237, 251, 268, 275, 280, 281, 294, 312, 324, 345, 345, 345, 346, 351, 390, 391, 392, 401, 405, 425, 428, 453, 475, 481, 486, 487, 528, 533, 538, 543, 557, 567, 573, 583, 584, 605, 630, 646, 682, 695, 702, 730, 752], "ζ = 1/4*": [60, 79, 90, 105, 117, 133, 165, 185, 201, 209, 212, 237, 247, 258, 271, 278, 287, 307, 311, 320, 330, 339, 346, 355, 355, 378, 385, 386, 393, 400, 421, 449, 459, 465, 490, 493, 494, 504, 509, 540, 543, 546, 569, 569, 585, 600, 617, 633, 657, 678, 690, 701, 739, 753], "ζ = 1/2": [97, 97, 113, 113, 148, 148, 183, 183, 220, 220, 231, 231, 243, 243, 273, 273, 289, 289, 308, 308, 334, 334, 342, 342, 364, 364, 389, 389, 396, 396, 427, 427, 466, 466, 483, 483, 498, 498, 523, 523, 546, 546, 569, 569, 602, 602, 619, 619, 682, 682, 689, 689, 750, 750]}, "(ζ, ζ, 0)": {"ζ = 0": [0, 0, 0, 77, 80, 140, 150, 185, 195, 197, 208, 237, 251, 268, 275, 280, 281, 294, 312, 324, 345, 345, 345, 346, 351, 390, 391, 392, 401, 405, 425, 428, 453, 475, 481, 486, 487, 528, 533, 538, 543, 557, 567, 573, 583, 584, 605, 630, 646, 682, 695, 702, 730, 752], "ζ = 1/4*": [66, 83, 88, 106, 128, 145, 186, 195, 205, 212, 227, 234, 245, 248, 265, 275, 287, 296, 303, 318, 320, 328, 340, 355, 364, 375, 379, 385, 404, 414, 428, 446, 457, 457, 474, 493, 499, 503, 508, 539, 546, 548, 556, 562, 574, 601, 611, 623, 670, 679, 691, 706, 744, 756], "ζ = 1/2": [74, 74, 98, 98, 128, 128, 187, 187, 223, 223, 248, 248, 251, 251, 253, 253, 293, 293, 305, 305, 310, 310, 329, 329, 367, 367, 414, 414, 421, 421, 426, 426, 448, 448, 462, 462, 509, 509, 515, 515, 529, 529, 555, 555, 575, 575, 618, 618, 683, 683, 691, 691, 756, 756]}, "(0, 0, ζ)": {"ζ = 0": [0, 0, 0, 77, 77, 140, 150, 185, 185, 197, 197, 237, 251, 268, 268, 280, 280, 292, 294, 324, 324, 345, 345, 345, 346, 390, 390, 392, 392, 401, 417, 425, 453, 453, 486, 486, 528, 533, 533, 540, 557, 557, 568, 583, 583, 605, 605, 630, 646, 656, 682, 703, 733, 752], "ζ = 1/4*": [26, 26, 70, 73, 73, 149, 151, 167, 167, 207, 215, 215, 264, 264, 273, 280, 282, 284, 284, 324, 324, 336, 342, 342, 368, 382, 382, 406, 408, 408, 411, 422, 449, 449, 484, 484, 530, 534, 534, 538, 556, 556, 573, 582, 588, 606, 606, 618, 654, 659, 685, 698, 737, 750], "ζ = 1/2": [43, 43, 66, 66, 128, 128, 157, 157, 174, 174, 224, 224, 260, 260, 265, 265, 287, 287, 311, 311, 325, 325, 338, 338, 380, 380, 395, 395, 416, 416, 422, 422, 442, 442, 482, 482, 534, 534, 535, 535, 556, 556, 578, 578, 602, 602, 606, 606, 661, 661, 691, 691, 745, 745]}}, "density_of_states": {"bin_width_cm-1": 40, "percent_of_modes": [0, 2, 6, 4, 4, 6, 8, 8, 8, 6, 6, 6, 7, 7, 5, 5, 3, 5, 4]}, "mean_frequency_cm-1": 397, "mean_frequency_by_element_cm-1": {"Bi": 152, "Al": 373, "Cr": 324, "O": 454}, "debye_temperature_of_the_mean_frequency_K": 762, "widest_gap_cm-1": 15, "branch_groups": [{"branches": 48, "range_cm-1": [0, 633], "kinetic_energy_percent": {"O": 63, "Bi": 12, "Al": 12, "Cr": 12}}, {"branches": 4, "range_cm-1": [646, 715], "kinetic_energy_percent": {"O": 91}}, {"branches": 2, "range_cm-1": [730, 760], "kinetic_energy_percent": {"O": 97}}], "zero_point_energy_meV_per_atom": 73.9, "vibrational_free_energy_meV_per_atom": {"50 K": 74, "100 K": 73, "200 K": 66, "298 K": 53, "600 K": -22, "1000 K": -176}, "vibrational_entropy_J_per_K_mol_atoms": {"50 K": 0.7, "100 K": 3.1, "200 K": 9.7, "298 K": 16.1, "600 K": 30.7, "1000 K": 42.7}, "isochoric_heat_capacity_J_per_K_mol_atoms": {"50 K": 1.7, "100 K": 5.8, "200 K": 13.6, "298 K": 18.2, "600 K": 22.8, "1000 K": 24.1}, "isochoric_specific_heat_at_298_K_J_per_g_K": 0.426, "mean_on_site_force_constant_N_per_m": {"Bi": 434, "Al": 245, "Cr": 378, "O": 221}, "rms_displacement_along_one_axis_at_298_K_Å": {"Bi": 0.057, "Al": 0.062, "Cr": 0.056, "O": 0.072}, "rms_displacement_along_one_axis_at_0_K_Å": {"Bi": 0.026, "Al": 0.044, "Cr": 0.035, "O": 0.053}, "rms_displacement_by_axis_at_298_K_Å": {"Bi": {"c": 0.05, "perpendicular to c": 0.06}, "Al": {"c": 0.057, "perpendicular to c": 0.065}, "Cr": {"c": 0.051, "perpendicular to c": 0.059}, "O": {"c": 0.065, "perpendicular to c": 0.075}}}, "structure": {"cell": {"a": 4.56, "c": 9.142}, "sites": [["Bi", "2a", 0, 0, 0], ["Al", "2a", 0, 0, 0.3347], ["Cr", "2a", 0, 0, 0.6682], ["O", "4c", 0.1783, 0.1783, 0.4993], ["O", "4c", 0.206, 0.206, 0.1798], ["O", "4c", 0.2043, 0.2043, 0.8205]], "relaxed_in": "r²SCAN", "starting_structure": "a calculated one from the Alexandria database"}, "ground_state": {"method": "r²SCAN", "program": "dft", "energy_above_hull_meV_per_atom": 158, "magnetic_order": "antiferromagnetic"}, "notes_on_the_results": {"notes": ["The optical frequencies at Γ are without the shift of the longitudinal modes, which takes none above the highest.", "The zone's boundary is listed only where a wave doubles the cell. The softest mode there has 69% of its kinetic energy on Bi, 16% on O and 10% on Cr, and moves the atoms mostly perpendicular to c. Bi moves furthest.", "The forces are those of its calculated antiferromagnetic order at 0 K.", "The remaining notes are on the crystal's structure and ground state.", "The ground state's band edges weren't searched for again with spin–orbit coupling, so its gap with that may be too wide.", "Without a U, the gap in r²SCAN of a compound with moments on an open d shell can be several times too narrow."]}, "run_times": {"this_property": ["r²SCAN single point, 74 runs (spin-polarised): from 85 s (36 atoms, 256 k-points) to 26 min (72 atoms, 128 k-points) on 16 vCPUs, summing to 8.9 h.", "PBEsol+U single point, 2 runs (36 atoms, 32 k-points, spin-polarised): 35 s each on 4 vCPUs (Intel Xeon).", "PBEsol+U single point, 2 runs (36 atoms, spin-polarised): 16 s (128 k-points) and 19 s (100 k-points) on 16 vCPUs.", "PBEsol+U search for the lowest filling of the orbitals (36 atoms, 9 k-points, spin-polarised, light settings): 2.2 min on 4 vCPUs (Intel Xeon).", "PBEsol+U relaxation (36 atoms, 75 k-points, spin-polarised, 6 steps): 22 s on 16 vCPUs (Intel Xeon).", "PBEsol+U single point with band energies, 3 runs (36 atoms, 100 k-points, spin-polarised): from 24 s (bands at 11 k-points) to 30 s (bands at 14 k-points) on 16 vCPUs (Intel Xeon), summing to 83 s.", "PBEsol+U DFPT permittivity and Born charges with their ground state (36 atoms, 100 k-points, further k-points of its own for the field's response, spin-polarised): 2.0 min on 16 vCPUs (Intel Xeon).", "phonopy, phonon spectrum and thermal properties from given force constants (18 atoms): 3 s on 4 vCPUs (AMD EPYC).", "phonopy, phonon density of states from given force constants (18 atoms): 2 s on 4 vCPUs (AMD EPYC).", "phonopy, phonon dispersion from given force constants (18 atoms): 1 s on 4 vCPUs (AMD EPYC).", "Together these used 144 vCPU-hours."]}}